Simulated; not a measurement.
{"formula": "La2Sc2Ge2C", "space_group": "I4/mmm", "property": "electric field gradients and quadrupole couplings", "method": {"name": "r²SCAN", "program": "dft", "known_error": "In our tests on 74 crystals, 83 quadrupole couplings of various elements lay typically 10% from the measured ones, and within 25% four times in five, though small ones can be far off."}, "notes": ["The gradients are for atoms at rest. Vzz is the tensor's principal value of largest size. A coupling is the size of eQVzz/h, for the isotope's tabulated quadrupole moment Q (Stone, IAEA, INDC(NDS)-0833, 2021)."], "caution": "Some of these results are doubtful; see the notes after them.", "structure": {"cell": {"a": 4.491, "c": 16.03}, "sites": [["La", "4e", 0, 0, 0.1639], ["Sc", "4c", 0, 0.5, 0], ["Ge", "4e", 0, 0, 0.3753], ["C", "2a", 0, 0, 0]], "relaxed_in": "r²SCAN", "starting_structure": "a calculated one from the Alexandria database"}, "values": {"sites": {"La": {"Vzz_1e21_V_per_m2": -8.18, "asymmetry": 0.0, "isotope": "139La", "quadrupole_coupling_size_MHz": 40.8, "highest_NQR_line_MHz": 8.74}, "Sc": {"Vzz_1e21_V_per_m2": -10.5, "asymmetry": 0.0, "Vzz_axis": "at right angles to c (towards a neighbouring C)", "isotope": "45Sc", "quadrupole_coupling_size_MHz": 56.1, "highest_NQR_line_MHz": 12.0}, "Ge": {"Vzz_1e21_V_per_m2": 0.02}, "C": {"Vzz_1e21_V_per_m2": 0.62, "asymmetry": 0.0}}}, "ground_state": {"method": "r²SCAN", "program": "dft", "energy_above_hull_meV_per_atom": 0, "magnetic_order": "none"}, "notes_on_the_results": {"notes": ["Among the atoms of Sc, Vzz lies along 2 different directions.", "At La, Ge and C, a coarser mesh of k-points may change the gradient by up to a quarter, or by 0.04 × 10²¹ V/m² where it is small.", "At Ge the asymmetry comes out as 0.00, and 73Ge's coupling and highest NQR line as 0.091 and 0.015 MHz. Only Vzz is given as a value, and it shows only that the gradient is near zero, since in a metal so small a one may be mostly the k-mesh's noise."]}, "run_times": {"this_property": ["r²SCAN single point with electric field gradients (7 atoms, 2,700 k-points): 16 s on 16 vCPUs (AMD EPYC).", "r²SCAN single point with electric field gradients (7 atoms, 1,125 k-points): 23 s on 4 vCPUs (AMD EPYC).", "Together these used 5.8 vCPU-minutes."]}}